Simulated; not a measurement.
{"formula": "Y2Pt4Ga3Ge", "space_group": "P-4m2", "property": "orbital make-up of the electronic states", "method": {"name": "r²SCAN, with Löwdin's projections of the states", "program": "our DFT code", "known_error": "In our tests on 61 crystals, our DFT code and VASP agreed within 0.05 eV on a centre and 1 point on a share nine times in ten, but another choice of orbitals often changes a share by 10 to 60% of itself, and typically moves a centre by 0.1 eV, or by 0.3 for an early metal's d and 0.7 for a metal's p."}, "notes": ["Our DFT code projects the states on free atoms' orbitals, made orthogonal by Löwdin's method, and our own script averages over energy, so counts and shares are approximate.", "A shell's centre is the mean energy of the middle 80% of its filled states, over all its element's atoms, and its marks are the means around their 10% and 90% points. Its count includes its share of the bonds, so a formally empty shell has one too.", "Energies are from the Fermi level, and states are counted down to −12 eV, or −17 for Y 4d, Ga 4s, Ga 4p, Ge 4s and Ge 4p. A shell may have gaps between its marks, so its centre is a mean and needn't be a level. Weight in a distant band can pull a mark far out, and the centre too.", "Densities of states are of both spins, and are converged to about 5%, except beside narrow peaks and in dips. Those at the Fermi level are averaged over about 0.1 eV, so beside a steep edge they take in its tail.", "The rest of the states lies in shells that aren't named, such as most elements' outer s, or in no orbital, as between the atoms. Most metals' empty p shells aren't projected on, so their neighbours' counts and shares take in part of that weight.", "The d shell of Y is wide enough to take in part of the neighbours' states, so its weight in the filled states and at the Fermi level can be too high.", "These states are calculated without spin–orbit coupling, which would split Pt 5d."], "values": {"filled_shells": {"Y 4d": {"electrons_per_atom": 1.9, "centre_eV": -2.82, "lower_mark_eV": -7.3, "upper_mark_eV": -0.4}, "Pt 5d": {"electrons_per_atom": 8.9, "centre_eV": -3.96, "lower_mark_eV": -5.8, "upper_mark_eV": -2.2}, "Ga 4s": {"electrons_per_atom": 1.2, "centre_eV": -7.28, "lower_mark_eV": -9.6, "upper_mark_eV": -1.9}, "Ga 4p": {"electrons_per_atom": 2.3, "centre_eV": -3.71, "lower_mark_eV": -7.3, "upper_mark_eV": -0.7}, "Ge 4s": {"electrons_per_atom": 1.3, "centre_eV": -9.45, "lower_mark_eV": -11.5, "upper_mark_eV": -3.0}, "Ge 4p": {"electrons_per_atom": 2.9, "centre_eV": -4.07, "lower_mark_eV": -7.7, "upper_mark_eV": -0.6}}, "states_at_the_fermi_level_per_eV_per_atom": 0.29, "mean_states_per_eV_per_atom_in_ranges_from_the_fermi_level": {"−1.5 to 0 eV": 0.42, "−0.3 to 0 eV": 0.31, "0 to 0.3 eV": 0.37, "0 to 1.5 eV": 0.42}, "shares_at_the_fermi_level_percent": {"Y 4d": 33, "Ga 4p": 28, "Pt 5d": 22, "Ge 4p": 6, "Ga 4s": 3, "the rest": 7}, "states_at_the_fermi_level_per_eV_per_atom_of_its_element": {"Y 4d": 0.48, "Pt 5d": 0.16, "Ga 4s": 0.027, "Ga 4p": 0.27, "Ge 4s": 0.01, "Ge 4p": 0.17}}, "structure": {"cell": {"a": 4.142, "c": 10.634}, "sites": [["Y", "2g", 0, 0.5, 0.2554], ["Pt", "1a", 0, 0, 0], ["Pt", "1b", 0.5, 0.5, 0], ["Pt", "2g", 0, 0.5, 0.6355], ["Ga", "1c", 0.5, 0.5, 0.5], ["Ga", "2g", 0, 0.5, 0.8647], ["Ge", "1d", 0, 0, 0.5]], "relaxed_in": "r²SCAN", "starting_structure": "a calculated one from the Alexandria database"}, "ground_state": {"method": "r²SCAN", "program": "our DFT code", "energy_above_hull_meV_per_atom": 18, "magnetic_order": "none"}, "notes_on_the_results": {"notes": ["Within 1.5 eV of the Fermi level the density of states, per eV and atom and averaged over about 0.1 eV, is highest (0.57) at −0.55 eV. Within 1.5 eV of the Fermi level it is lowest (0.28) at −0.05 eV."]}, "run_times": {"this_property": ["Our DFT code, r²SCAN single point with density of states (10 atoms, 324 k-points, 1,792-point k-mesh for the density of states): 52 s on 16 vCPUs (Intel Xeon)."]}}